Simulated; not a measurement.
{"formula": "CsYCuBr5", "space_group": "C2/c", "property": "spin–orbit splittings at the band edges", "method": {"name": "r²SCAN with spin–orbit coupling", "program": "dft", "known_error": "In our tests on 11 semiconductors with no atom heavier than tellurium, r²SCAN's split-off energies were typically 5% under the measured ones (in Carrier and Wei, arXiv:cond-mat/0403409), while its gaps are usually too narrow, and its spin splittings have had only one test against measurement (Sakano et al., arXiv:1205.3005)."}, "notes": ["The bands, and so the gap, were made self-consistent with spin–orbit coupling, with no atom moved.", "The crystal has an inversion, which with time reversal keeps every level twofold, so no band's spins are split.", "The remaining notes are on the crystal's structure and ground state.", "r²SCAN binds monovalent Cu in halides too weakly against divalent Cu and the metal, by 0.3 to 0.5 eV for each Cu atom in our tests against measurement. So it makes the real CuCl, CuBr and CuI unstable, and halides with less Cu too stable.", "r²SCAN+rVV10 puts Cu's and Ag's filled d levels too high, so such a compound's gap is typically 1 to 2 eV too narrow, and can close."], "values": {"r²SCAN_gap_without_the_coupling_eV": 2.24, "r²SCAN_gap_with_the_coupling_eV": 2.22, "valence_top_at": "Γ", "conduction_bottom_at": "Γ", "valence_spin_splitting_meV": 0, "valence_spin_splitting_coefficient_α_eV_Å": 0, "conduction_spin_splitting_meV": 0, "conduction_spin_splitting_coefficient_α_eV_Å": 0}, "structure": {"cell": {"a": 9.263, "b": 12.256, "c": 10.345, "beta": 111.1}, "sites": [["Cs", "4e", 0, 0.3604, 0.25], ["Y", "4a", 0, 0, 0], ["Cu", "4e", 0, 0.6898, 0.25], ["Br", "4e", 0, 0.0777, 0.25], ["Br", "8f", 0.1091, 0.2063, 0.6062], ["Br", "8f", 0.2, 0.415, 0.9376]], "relaxed_in": "r²SCAN+rVV10", "starting_structure": "a calculated one from the Alexandria database"}, "ground_state": {"method": "r²SCAN+rVV10", "program": "dft", "energy_above_hull_meV_per_atom": 70, "magnetic_order": "none"}, "notes_on_the_results": {"notes": ["Without the coupling, neither edge is a threefold level that lies clear of the other bands, so no split-off energy is given."]}, "run_times": {"this_property": ["r²SCAN single point (16 atoms, 18 k-points): 17 s on 4 vCPUs (Intel Xeon).", "r²SCAN single point (16 atoms, 84 k-points): 16 s on 16 vCPUs (Intel Xeon).", "r²SCAN single point with band energies (16 atoms, 18 k-points, bands at 52 k-points): 16 s on 16 vCPUs (Intel Xeon).", "r²SCAN single point with band energies (16 atoms, 18 k-points, bands at 5 k-points): 20 s on 4 vCPUs (Intel Xeon).", "r²SCAN+SOC single point with band energies (16 atoms, 18 k-points, with a search for the band edges over many further k-points): 35 s on 16 vCPUs (Intel Xeon).", "Together these used 20 vCPU-minutes."]}}